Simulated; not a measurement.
{"guest": "Ir", "face": "Al₃Ti(110)", "about": "Ir in place of Ti, from the face inwards. That bears on whether it gathers at the face of a growing film of Al3Ti, or is buried in it. The face was cut from the crystal with a = 3.83, c = 8.61 Å, with Al outermost.", "method": "Plane-wave PAW DFT in VASP 6.6.1, with its usual datasets at 450 eV. rev-vdW-DF2 made the structures, from the proposals of the learned potential PET-MAD. RPBE, BEEF-vdW and r²SCAN+rVV10 are single points on those, with all lengths scaled to each one's own lattice. The face is an ideal one, in a small cell with no other defect, and energies are electronic unless they say otherwise. The slab is Al42Ti12, 10.8 Å thick with its lowest 18 atoms held, in a cell of 0.70 nm² by 24.3 Å. Its k-mesh is 3×3 for structures and 4×4 shifted for energies, which are extrapolated from a Gaussian smearing of 0.2 eV, and have a dipole correction. The slab's runs have no spin, and each state was tested for a magnet from one start in rev-vdW-DF2. Against rev-vdW-DF2's, lengths are +1.0% in RPBE, +0.1% in BEEF-vdW, -0.4% in r²SCAN+rVV10. The guest is counted from solid Ir, and the atom that it replaces from solid Ti, which needn't be in equilibrium with this compound.", "search": "One Ti atom was replaced in each of 2 of its planes. At each site, PET-MAD relaxed 32 starts up to 1.5 Å off the site, and DFT the lowest one or two that stayed within 2.4 Å of it and left the other atoms on theirs. Any structure in which whole planes of the film had slid was set aside, even if lower, since these values are for the unfaulted film. The guest may be lower between the atoms, on top of the face, or where a neighbour has filled the site, none of which is sought here, and nor is any barrier.", "known_errors": ["Our check against measurements, mostly quoted ones, had only lone atoms in pure metals, with no halogen and only two on a lattice site. It added the interstitials' zero-point energies. For the deepest H's energy against the enthalpy of solution in the bulk, in 14 cases (H), rev-vdW-DF2 was off by a mean 0.11 eV (24% of their mean size), and by 21% in the changes between them, which met our mark. The first figure is 42% in RPBE, 52% in BEEF-vdW and 23% in r²SCAN+rVV10. For the face's state against the deepest, beside the enthalpy of segregation, in 15 cases (C, S, Si and H), rev-vdW-DF2 was off by a mean 0.29 eV (23% of their mean size), and by 56% in the changes between them, which missed our mark. The first figure is 25% in RPBE, 25% in BEEF-vdW and 30% in r²SCAN+rVV10. Those on a lattice site were off by 0.70 eV (50%) and 0.75 eV (79%), against measurements that we had marked beforehand as weak.", "In random samples, the differences between a case's states and tops moved by a mean 0.01 eV (1% of their mean size) and at most 0.10 eV, in 174 cases, with two more k-points each way in rev-vdW-DF2. Lone atoms' formation energies then moved by a mean 0.01 eV (1% of their mean size) and at most 0.14 eV, in 171 cases. The Bader charges' grid wasn't tested.", "Our DFT code, a second code with its own datasets, differed on the energies between states and tops by a mean 0.02 eV (1% of their mean size) and at most 0.14 eV, in 122 cases, and in r²SCAN+rVV10 by a mean 0.02 eV (1% of their mean size) and at most 0.15 eV, in 122 cases. It didn't repeat the formation energies.", "On lattice sites, a larger slab moved those differences in rev-vdW-DF2 by a mean 0.11 eV (13% of their mean size) and at most 0.53 eV, in 18 cases, and the formation energies by a mean 0.09 eV (5% of their mean size) and at most 0.59 eV, in 20 cases.", "Between the atoms, a larger slab moved those differences in rev-vdW-DF2 by a mean 0.08 eV (4% of their mean size) and at most 0.37 eV, in 9 cases, and the formation energies by a mean 0.05 eV (4% of their mean size) and at most 0.20 eV, in 9 cases.", "With three times the starts, on the same potential, 1 of 119 states and 1 of 15 tops were new or over 0.05 eV lower."], "sites": [{"site_under_the_outermost_atoms_Å": 1.3, "the_guest_lies": "in the site", "formation_energy_eV": {"rev-vdW-DF2": -0.27, "RPBE": -0.27, "BEEF-vdW": -0.34, "r²SCAN+rVV10": -0.33, "range": "0.07 eV, 23% of their mean size", "signs": "agree"}, "energy_over_that_at_4.0_Å_eV": {"rev-vdW-DF2": 0.02, "RPBE": 0.04, "BEEF-vdW": 0.0, "r²SCAN+rVV10": 0.01, "range": "0.04 eV, of values near zero", "signs": "too near zero to tell"}, "in_rev-vdW-DF2": {"move_off_the_site_Å": 0.23, "height_over_the_clean_face's_outermost_atoms_Å": -1.48, "nearest_neighbours_Å": {"Al": [2.52, 2.69, 2.69, 2.82, 2.82, 2.82, 2.82, 2.97, 2.97, 2.97, 2.97]}, "bader_charge_e": -3.04, "largest_move_of_a_film_atom_Å": 0.08, "it_and_its_neighbours_Å": "Ir 0.00 0.00 -1.48; Al 0.00 0.00 -3.99; Al -2.36 -1.25 -1.17; Al 2.36 1.25 -1.17; Al -2.21 1.29 -2.65; Al -0.18 -2.56 -2.65; Al 0.18 2.56 -2.65; Al 2.22 -1.29 -2.65; Al -0.14 -2.55 0.05; Al 2.19 -1.31 0.05; Al 0.14 2.55 0.05; Al -2.19 1.31 0.05"}}, {"site_under_the_outermost_atoms_Å": 4.0, "the_guest_lies": "in the site", "formation_energy_eV": {"rev-vdW-DF2": -0.29, "RPBE": -0.31, "BEEF-vdW": -0.34, "r²SCAN+rVV10": -0.33, "range": "0.05 eV, 16% of their mean size", "signs": "agree"}, "in_rev-vdW-DF2": {"move_off_the_site_Å": 0.06, "height_over_the_clean_face's_outermost_atoms_Å": -4.09, "nearest_neighbours_Å": {"Al": [2.61, 2.66, 2.67, 2.86, 2.86, 2.86, 2.87, 2.89, 2.92, 2.93, 2.93, 2.94]}, "bader_charge_e": -2.97, "largest_move_of_a_film_atom_Å": 0.09, "it_and_its_neighbours_Å": "Ir 0.00 0.00 -4.09; Al 0.00 0.00 -6.70; Al 2.35 1.25 -3.97; Al -2.36 -1.24 -3.96; Al 2.21 -1.27 -5.38; Al -0.19 -2.55 -5.38; Al 0.18 2.55 -5.38; Al -2.22 1.28 -5.38; Al -0.01 0.00 -1.20; Al 2.21 -1.27 -2.65; Al -0.19 -2.54 -2.65; Al 0.19 2.55 -2.65; Al -2.22 1.28 -2.65"}}], "run_times": ["rev-vdW-DF2 single points on a crystal at several volumes in VASP, 3 runs (1 to 4 atoms): 359 to 546 s each on 16 vCPUs (AMD EPYC).", "RPBE single points on a crystal at several volumes in VASP, 3 runs (1 to 4 atoms): 35 to 63 s each on 16 vCPUs (AMD EPYC).", "BEEF-vdW single points on a crystal at several volumes in VASP, 3 runs (1 to 4 atoms): 226 to 553 s each on 16 vCPUs (AMD EPYC, Intel Xeon).", "r²SCAN+rVV10 single points on a crystal at several volumes in VASP, 3 runs (1 to 4 atoms): 80 to 242 s each on 16 vCPUs (AMD EPYC).", "a search with the learned potential PET-MAD, 3 runs (54 atoms): 29 to 59 s each on 16 vCPUs (AMD EPYC).", "rev-vdW-DF2 relaxation of a slab in VASP, with the learned potential PET-MAD choosing the steps, 4 runs (54 atoms): 368 to 758 s each on 16 vCPUs (AMD EPYC).", "rev-vdW-DF2 single point on a slab in VASP, with Bader's charges by critic2, 3 runs (54 atoms): 414 to 1,061 s each on 16 vCPUs (AMD EPYC).", "RPBE, BEEF-vdW and r²SCAN+rVV10 single points on a slab in VASP, 3 runs (54 atoms): 1,763 to 2,869 s each on 16 vCPUs (AMD EPYC).", "rev-vdW-DF2 test for spin in VASP, 3 runs (54 atoms): 953 to 1,235 s each on 16 vCPUs (AMD EPYC, Intel Xeon)."]}